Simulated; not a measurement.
{"formula": "BaCuScTeSe2", "space_group": "Cmcm", "property": "band gap under pressure", "method": {"name": "r²SCAN+rVV10, from cells of slightly less and more volume with the shape and atoms relaxed, at 0 K", "program": "dft", "known_error": "In our tests of r²SCAN on nine mostly stiff crystals without moments, the gap's dE/d ln V was on average 1.0 eV from the measured one and its dE/dP 7 meV per GPa, though a soft crystal's error per GPa can be many times that."}, "notes": ["The slopes leave out spin–orbit coupling, which can change them.", "The remaining notes are on the crystal's structure and ground state.", "r²SCAN+rVV10 puts Cu's and Ag's filled d levels too high, so such a compound's gap is typically 0.6 to 1.1 eV too narrow, and can close."], "caution": "Some of these results are doubtful; see the notes after them.", "structure": {"cell": {"a": 4.112, "b": 14.274, "c": 10.663}, "sites": [["Ba", "4c", 0, 0.2315, 0.25], ["Cu", "4c", 0, 0.5319, 0.25], ["Sc", "4a", 0, 0, 0], ["Te", "4c", 0, 0.9221, 0.25], ["Se", "8f", 0, 0.3766, 0.5576]], "relaxed_in": "r²SCAN+rVV10", "starting_structure": "a calculated one from the Open Quantum Materials Database"}, "values": {"gap_slope_with_pressure_meV_per_GPa": -7.2, "gap_slope_with_log_volume_eV": 0.33, "least_direct_gap_slope_with_log_volume_eV": -0.34, "hydrostatic_bulk_modulus_GPa": 46.2}, "ground_state": {"method": "r²SCAN+rVV10", "program": "dft", "energy_above_hull_meV_per_atom": 40, "band_gap_eV": 0.58, "band_gap_with_spin_orbit_eV": 0.48, "magnetic_order": "none"}, "notes_on_the_results": {"notes": ["With 2% less and more volume (steps of 0.02 in ln V), and the shape and atoms relaxed, the pressure changes by +0.97 and −0.88 GPa, which is a bulk modulus of 46.2 GPa. Each 1% of volume changes a by 0.22%, b by 0.45% and c by 0.34%.", "The r²SCAN+rVV10 gap changes by −8 meV when squeezed and by +5 meV when stretched, so dE/d ln V is 0.33 eV and dE/dP is −7.2 meV per GPa.", "The least direct gap changes by +5 meV when squeezed and by −8 meV when stretched, so its dE/d ln V is −0.34 eV and its dE/dP is 7.3 meV per GPa.", "In this method a strain lowers the structure's energy, so it is mechanically unstable, and these results are for it with its symmetry kept.", "A slope of under 1 eV in the volume is within the method's error, so even its sign is unsure."]}, "run_times": {"this_property": ["r²SCAN+rVV10 relaxation in a fixed cell, 6 runs (12 atoms, 144 k-points): from 14 s (2 steps) to 25 s (5 steps) on 16 vCPUs (AMD EPYC), summing to 1.9 min.", "r²SCAN+rVV10 single point with band energies, 3 runs (12 atoms, 96 k-points, bands at 54 k-points): 10 to 14 s each on 16 vCPUs (AMD EPYC), summing to 37 s.", "Together these used 41 vCPU-minutes."]}}